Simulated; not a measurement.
{"formula": "BaBi2F12", "space_group": "P-1", "property": "lattice thermal conductivity", "of": {"temperature_K": 600}, "method": {"name": "the phonons' Boltzmann equation with three-phonon, four-phonon and isotope scattering, and wave-like tunnelling between branches, on forces from r²SCAN+rVV10", "program": "The DFT code, phono3py 4.13 and FourPhonon 1.3, with our own scripts for the force constants", "known_error": "In our tests near 300 K, some in PBEsol, crystals that were too anharmonic for this method or had imaginary modes came out at 0.3 to 4 times the measured value."}, "notes": ["The crystal is taken as perfectly ordered, and any mixing of its elements on one kind of site, as in a solid solution, would usually lower the conductivity, and greatly if their masses differ widely.", "Wavevectors q are in the reciprocal axes of the conventional cell.", "The vibrations are calculated without spin–orbit coupling, which can shift them with such heavy atoms.", "The remaining notes are on the crystal's structure and ground state.", "The gap of a halide in r²SCAN+rVV10 is typically 25 to 35% too narrow, by our tests."], "caution": "Some of these results are doubtful; see the notes after them.", "values": {"conductivity_W_per_m_K": null}, "structure": {"cell": {"a": 4.957, "b": 4.97, "c": 9.002, "alpha": 102.12, "beta": 91.42, "gamma": 97.22}, "sites": [["Ba", "1a", 0, 0, 0], ["Bi", "2i", 0.4047, 0.3083, 0.7122], ["F", "2i", 0.1116, 0.4605, 0.8519], ["F", "2i", 0.1667, 0.9466, 0.7056], ["F", "2i", 0.2351, 0.406, 0.5352], ["F", "2i", 0.2933, 0.8642, 0.3908], ["F", "2i", 0.3693, 0.3193, 0.2177], ["F", "2i", 0.4555, 0.7808, 0.0888]], "relaxed_in": "r²SCAN+rVV10", "starting_structure": "a guess, made by putting other elements into another crystal's structure, and relaxing or resizing it with learned potentials"}, "ground_state": {"method": "r²SCAN+rVV10", "program": "dft", "energy_above_hull_meV_per_atom": 0, "magnetic_order": "none"}, "notes_on_the_results": {"notes": ["The conductivity isn't settled, since at 600 K the calculated widths of its phonons are on average 11.4% of their frequencies, and we trust this perturbation theory only up to 8%. Without four-phonon scattering, whose calculated rates are unsure once they are so high, the mean width would be 6.4%. The fitted force constants give no imaginary phonon.", "Much of the heat would pass by tunnelling between modes, which this method overestimates in a crystal of weakly bound layers, chains or molecules. The solution itself came to 0.65 W/(m K), as a mean over directions. That and the figures below may be far off, and count as no values. In our tests, crystals that were too anharmonic mostly came out at 0.4 to 0.9 times their measured conductivities, but CuI at 4 times. The force constants were fitted to the forces in 142 randomly displaced supercells, with Born charges found by perturbation theory with r²SCAN.", "By direction, the solution came to 0.67 W/(m K) along a, 0.68 along b and 0.60 along c, and its principal values are 0.59, 0.66 and 0.70. The lowest lies 17° from the normal to a and b. The lowest isn't settled, since much of it is tunnelling between modes, which this method overestimates across weakly bound layers or chains.", "The heat capacity is 2.76 MJ/(m³ K). In displacements as large as classical thermal motion's, the cubic forces are 27% of the harmonic ones. The strongest bonds set that figure, which says little of a loosely held atom. Over all the modes, most of which carry little heat, the phonons' widths are on average 11.4% of their frequencies, and would be 6.4% without four-phonon scattering. Four-phonon collisions make 23% of the scattering of those that carry the heat.", "Half of the heat is carried by phonons below 36 cm⁻¹, and nine tenths below 216, in a spectrum that reaches 615 and whose widest gap runs from 293 to 450. Half is carried by free paths of over 2.7 nm, in modes that hold 1.2% of the heat capacity. Half is carried by phonons that are faster than 1.5 km/s, and half by those that live longer than 1.8 ps. These medians follow whichever modes still carry the heat, so more scattering can raise them.", "By frequency, in steps of 50 cm⁻¹ from zero, the shares of the heat are 67, 15, 4, 3, 4, 2, 0, 0, 0 and 2%, with 4% above 500. By branch, counted from the lowest at each wavevector, the first 6 carry 25, 23, 21, 5, 3 and 2%, and the other 39 together 21%.", "These are the 8 modes with the largest shares of the heat on this mesh of 605 wavevectors, each with its number of equivalent wavevectors, its frequency, speed and lifetime, and their joint share: branch 3 at q = (1/11, 0, 0), ×2, 18 cm⁻¹, 2.9 km/s, 7.7 ps, 2.1%; branch 3 at q = (0, 1/11, 0), ×2, 19 cm⁻¹, 2.9 km/s, 6.9 ps, 1.9%; branch 3 at q = (0, 0, 1/5), ×2, 21 cm⁻¹, 2.7 km/s, 5.4 ps, 1.6%; branch 1 at q = (1/11, 0, 0), ×2, 10 cm⁻¹, 1.7 km/s, 15 ps, 1.5%; branch 2 at q = (0, 1/11, 0), ×2, 12 cm⁻¹, 1.8 km/s, 13 ps, 1.4%; branch 1 at q = (0, 1/11, 0), ×2, 11 cm⁻¹, 1.8 km/s, 12 ps, 1.3%; branch 1 at q = (0, 0, 1/5), ×2, 11 cm⁻¹, 1.8 km/s, 10 ps, 1.3%; branch 2 at q = (1/11, 0, 0), ×2, 11 cm⁻¹, 1.8 km/s, 12 ps, 1.3%. The modes nearest Γ also stand for the longer waves that the mesh misses, so their shares, and those of the lowest frequencies, depend on the mesh. The four-phonon rates are sampled at random, so the lifetime and share of a mode that is scattered mostly that way can be far off.", "It would be 30% higher without four-phonon scattering, the same with one isotope of each element, and the same by relaxation times. Tunnelling between modes gives 51% of it, or 0.33 W/(m K), which is left out of the shares of the heat above. Our own correction for the longest sound waves, which phono3py's mesh samples poorly, gives 6% of the conductivity. In grains of 100 nm, whose walls scatter every phonon, it is 0.63 W/(m K), or 97% as much. That includes 0.33 W/(m K) of tunnelling, which was calculated again with the walls' scattering added to the modes' widths. Of the heat in those grains, tunnelling aside, half is carried below 38 cm⁻¹ and nine tenths below 222, and the lowest three branches carry 67%. Tunnelling isn't calculated again for the mean values without four-phonon scattering and with one isotope of each element, but is held at 0.33 W/(m K).", "By the fitted force constants, the lowest optical mode at Γ is 54 cm⁻¹, with 66% of its kinetic energy on Bi and 34% on F; and the lowest mode of the waves that double the cell, at q = (0, 0, 1/2), is 24 cm⁻¹, moving the atoms mostly along a, with 50% of its kinetic energy on Bi, 28% on F and 23% on Ba. Under 40 cm⁻¹ the fit can be off by tens of cm⁻¹, and can hide a weak instability. A mode can be low because its atoms are heavy, so these shares needn't show which atom is held most loosely.", "At 600 K its phonons are strongly damped. Heat then also shifts their frequencies, which is left out, and can change the value by a third or more.", "A separate calculation of its harmonic spectrum, by frozen waves, found no imaginary mode at its own wavevectors.", "The remaining notes are on the crystal's structure and ground state.", "Learned potentials relaxed some other structures of this formula and put them higher, and DFT didn't calculate them, so one may still be lower."]}, "run_times": {"this_property": ["Drawing of randomly displaced supercells: 3 s on 4 vCPUs (AMD EPYC).", "r²SCAN+rVV10 single point, 138 runs: from 6 s (60 atoms, 4 k-points) to 21 s (75 atoms, 2×2×2 k-mesh) on 16 vCPUs (AMD EPYC), summing to 24 min.", "r²SCAN+rVV10 single point, 8 runs (45 atoms, 6 k-points): 19 to 23 s each on 4 vCPUs (AMD EPYC), summing to 2.7 min.", "r²SCAN DFPT permittivity and Born charges with their ground state (15 atoms, 48 k-points, further k-points of its own for the field's response): 15 s on 16 vCPUs (AMD EPYC).", "phono3py and FourPhonon, phonon Boltzmann transport with three-phonon scattering and randomly sampled four-phonon processes, after a fit of force constants to given forces (15 atoms, 605 three-phonon q-points): 12 min on 16 vCPUs (AMD EPYC).", "Together these used 10 vCPU-hours."]}}